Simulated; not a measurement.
{"formula": "BaTiS3", "space_group": "P6_3/mmc", "property": "shifts of the vibrations at Γ with pressure", "method": {"name": "harmonic modes at Γ, from force constants by perturbation theory in r²SCAN, in cells with 2% less and more volume, with the shape and atoms relaxed", "program": "The DFT code, with our own scripts for the modes and their slopes", "known_error": "In our only test on a metal, Sb, the slope was nearly twice the measured one, while in 14 insulators without moments, half of 62 measured slopes, all under 10 cm⁻¹ per GPa, were met within 0.4."}, "notes": ["A Grüneisen parameter is −d ln ν/d ln V, and a slope is that times the frequency over the bulk modulus, both at zero pressure and 0 K.", "A line whose frequency is imaginary or zero is given no shift.", "Under 50 cm⁻¹ neither a Grüneisen parameter nor a slope counts as a value, since a small error in the forces can change them much.", "In our tests, two codes' Grüneisen parameters differed by up to 0.15 for lines above 170 cm⁻¹, and mostly by up to 0.4 for those from 90 to 150, and none under 90 was compared. For a line near 90 cm⁻¹ that pressure softens fast, they were −5.9 and −4.4.", "A negative frequency is an imaginary one.", "The k-points can move a metal's low modes far: in our tests a denser mesh raised one by half in one metal, and made a large imaginary one real in another.", "The remaining notes are on the crystal's structure and ground state.", "A real form can lie above another if it is made at high pressure or temperature. DFT can also misrank two forms, as r²SCAN puts rutile above anatase, and hcp Co above bcc."], "caution": "Some of these results are doubtful; see the notes after them.", "structure": {"cell": {"a": 6.779, "c": 5.843}, "sites": [["Ba", "2c", "1/3", "2/3", 0.25], ["Ti", "2a", 0, 0, 0], ["S", "6h", 0.8351, 0.6702, 0.25]], "relaxed_in": "r²SCAN", "starting_structure": "a calculated one from the Materials Project"}, "values": {"highest_mode_slope_cm-1_per_GPa": null, "highest_mode_gruneisen_parameter": null, "least_gruneisen_parameter_of_modes_from_50_cm-1": null, "modes": [{"frequency_cm-1": -167, "symmetry": "A2u", "allowed_in": "infrared", "gruneisen_parameter": null, "slope_cm-1_per_GPa": null, "kinetic_energy_and_motion": "Ti 71%, S 29%; stretches Ti–S"}, {"frequency_cm-1": -125, "symmetry": "E2u", "allowed_in": "neither Raman nor infrared", "gruneisen_parameter": null, "slope_cm-1_per_GPa": null, "kinetic_energy_and_motion": "Ti 98%; stretches Ti–S"}, {"frequency_cm-1": 45, "symmetry": "A2u", "allowed_in": "infrared", "gruneisen_parameter": null, "slope_cm-1_per_GPa": null, "kinetic_energy_and_motion": "Ba 51%, S 37%"}, {"frequency_cm-1": 46, "symmetry": "A2g", "allowed_in": "neither Raman nor infrared", "gruneisen_parameter": null, "slope_cm-1_per_GPa": null, "kinetic_energy_and_motion": "S 100%"}, {"frequency_cm-1": 48, "symmetry": "B1g", "allowed_in": "neither Raman nor infrared", "gruneisen_parameter": null, "slope_cm-1_per_GPa": null, "kinetic_energy_and_motion": "Ba 100%"}, {"frequency_cm-1": 64, "symmetry": "B1u", "allowed_in": "neither Raman nor infrared", "gruneisen_parameter": null, "slope_cm-1_per_GPa": null, "kinetic_energy_and_motion": "S 100%"}, {"frequency_cm-1": 65, "symmetry": "E2g", "allowed_in": "Raman", "gruneisen_parameter": null, "slope_cm-1_per_GPa": null, "kinetic_energy_and_motion": "Ba 98%"}, {"frequency_cm-1": 80, "symmetry": "E1u", "allowed_in": "infrared", "gruneisen_parameter": null, "slope_cm-1_per_GPa": null, "kinetic_energy_and_motion": "Ba 51%, S 36%"}, {"frequency_cm-1": 174, "symmetry": "E2g", "allowed_in": "Raman", "gruneisen_parameter": null, "slope_cm-1_per_GPa": null, "kinetic_energy_and_motion": "S 98%"}, {"frequency_cm-1": 200, "symmetry": "E1g", "allowed_in": "Raman", "gruneisen_parameter": null, "slope_cm-1_per_GPa": null, "kinetic_energy_and_motion": "S 100%"}, {"frequency_cm-1": 204, "symmetry": "E1u", "allowed_in": "infrared", "gruneisen_parameter": null, "slope_cm-1_per_GPa": null, "kinetic_energy_and_motion": "S 81%, Ti 19%"}, {"frequency_cm-1": 230, "symmetry": "E2u", "allowed_in": "neither Raman nor infrared", "gruneisen_parameter": null, "slope_cm-1_per_GPa": null, "kinetic_energy_and_motion": "S 98%; stretches Ti–S"}, {"frequency_cm-1": 281, "symmetry": "E2g", "allowed_in": "Raman", "gruneisen_parameter": null, "slope_cm-1_per_GPa": null, "kinetic_energy_and_motion": "S 100%; stretches Ti–S"}, {"frequency_cm-1": 298, "symmetry": "B2u", "allowed_in": "neither Raman nor infrared", "gruneisen_parameter": null, "slope_cm-1_per_GPa": null, "kinetic_energy_and_motion": "S 80%, Ti 20%"}, {"frequency_cm-1": 303, "symmetry": "E1u", "allowed_in": "infrared", "gruneisen_parameter": null, "slope_cm-1_per_GPa": null, "kinetic_energy_and_motion": "Ti 51%, S 48%; stretches Ti–S"}, {"frequency_cm-1": 308, "symmetry": "B1g", "allowed_in": "neither Raman nor infrared", "gruneisen_parameter": null, "slope_cm-1_per_GPa": null, "kinetic_energy_and_motion": "S 100%"}, {"frequency_cm-1": 370, "symmetry": "A1g", "allowed_in": "Raman", "gruneisen_parameter": null, "slope_cm-1_per_GPa": null, "kinetic_energy_and_motion": "S 100%; stretches Ti–S"}, {"frequency_cm-1": 424, "symmetry": "B2u", "allowed_in": "neither Raman nor infrared", "gruneisen_parameter": null, "slope_cm-1_per_GPa": null, "kinetic_energy_and_motion": "Ti 80%, S 20%; stretches Ti–S"}], "bulk_modulus_GPa": 49, "percent_change_of_axes_for_1_percent_of_volume": {"a": 0.36, "c": 0.27}}, "measured": ["Measured: bulk modulus 55.4 GPa (powder, synchrotron XRD in a diamond anvil cell)."], "ground_state": {"method": "r²SCAN", "program": "dft", "energy_above_hull_meV_per_atom": 13, "magnetic_order": "none"}, "notes_on_the_results": {"notes": ["If it's really a metal, free electrons largely hide the infrared lines.", "An imaginary frequency means that in r²SCAN the crystal would distort along that vibration. Moving the atoms along the vibration at 167i cm⁻¹ would lower the space group to P6_3mc.", "No shift counts as a value, since the structure is unstable as calculated.", "Its harmonic spectrum, by frozen waves, has a mode of 162i cm⁻¹ at Γ, so the crystal may distort at 0 K, and all of this is for the undistorted structure.", "The remaining notes are on the crystal's structure and ground state.", "The crystal lies 13 meV per atom above another structure of this formula, one from Alexandria in space group Cc.", "The ground state's bands, in r²SCAN, touch or overlap only slightly, and that functional can close a real gap."]}, "run_times": {"this_property": ["r²SCAN relaxation in a fixed cell, 5 runs (10 atoms, 576 k-points): from 8 s (2 steps) to 17 s (3 steps) on 16 vCPUs, summing to 53 s.", "r²SCAN DFPT Γ-point phonons with their ground state, 3 runs (10 atoms, 576 k-points): 6.4 to 7.3 min each on 16 vCPUs (AMD EPYC), summing to 21 min.", "Together these used 5.8 vCPU-hours."]}}